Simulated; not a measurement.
{"formula": "Tl2CoNp3O12", "space_group": "C2/m", "property": "effective masses", "method": {"name": "r²SCAN without spin–orbit coupling or phonons, as the bare bands' conductivity masses, averaged over each edge's carriers at 300 K", "program": "The DFT code and BoltzTraP2 26.3.1"}, "notes": ["A carrier's mass is the harmonic mean over directions.", "The distance to the next band is the least at one k-point, among the states within 0.1 eV of the edge.", "The moments are held in their order, which a real crystal may have lost at 300 K. Another order, even of nearly the same energy, can halve or double a heavy mass.", "Values are capped at 50 mₑ. A heavier mass is only rough, and the interpolation's noise can make it far too light.", "In reality an actinide's 5f bands are much changed by spin–orbit coupling and by correlation, which are left out, so the figures for any edge that is made of them are only a rough guide.", "The remaining notes are on the crystal's structure and ground state.", "A partly filled 5f shell has several states in r²SCAN, and a calculation can end in one that is up to 0.1 eV per atom above the lowest, with another gap and another ranking of the magnetic orders. An order of the 5f electrons can distort a crystal far more here than it really does: in our tests it strained a cubic one by 3.5%.", "The ground state's moments on neptunium are the spins alone, without the orbital moments that spin–orbit coupling brings. The real moments on neptunium, and their order, may be quite different, or they may vanish.", "r²SCAN puts the filled 5f levels of neptunium too high and the empty ones too low, so the real gap may be much wider than r²SCAN's, as it was by 1.5 to 2 eV in our tests of three dioxides.", "With spin–orbit coupling a gap in r²SCAN is usually too narrow, so it needn't be nearer the real one than the gap without.", "r²SCAN can choose the wrong magnetic order, or give one to a crystal that really has none."], "caution": "Some of these results are doubtful; see the notes after them.", "structure": {"cell": {"a": 12.117, "b": 7.742, "c": 7.234, "beta": 119.72}, "sites": [["Tl", "4i", 0.3951, 0, 0.6803], ["Co", "2a", 0, 0, 0], ["Np", "2c", 0, 0, 0.5], ["Np", "4e", 0.25, 0.25, 0], ["O", "4i", 0.0511, 0, 0.2889], ["O", "4i", 0.3335, 0, 0.0562], ["O", "8j", 0.1196, 0.1747, 0.0575], ["O", "8j", 0.1315, 0.1895, 0.6673]], "relaxed_in": "r²SCAN", "starting_structure": "a calculated one from the Alexandria database"}, "values": {"electron_mass_mₑ": "over 50", "electron_masses_by_direction_mₑ": {"along b": "over 50", "at 5° from a": "over 50", "at 5° from the normal to the ab plane": "over 50"}, "electron_density_of_states_mass_mₑ": 35, "effective_density_of_conduction_states_at_300_K_per_cm3": 5.2e+21, "distance_to_the_next_conduction_band_of_its_spin_eV": 0.0, "hole_mass_mₑ": 12, "hole_masses_by_direction_mₑ": {"along b": 8.6, "at 22° from [101]": 12, "at 10° from [10−1]": 21}, "hole_density_of_states_mass_mₑ": 6.1, "effective_density_of_valence_states_at_300_K_per_cm3": 3.8e+20, "distance_to_the_next_valence_band_of_its_spin_eV": 0.0}, "ground_state": {"method": "r²SCAN", "program": "dft", "energy_above_hull_meV_per_atom": 82, "magnetic_order": "antiferromagnetic"}, "notes_on_the_results": {"notes": ["Electrons: 490 mₑ along b, 870 at 5° from a and 1700 at 5° from the normal to the ab plane, with a harmonic mean of 790. Their density-of-states mass, with all bands and valleys, is 35.0 mₑ. Two bands of one spin meet at the edge, to within 5 meV.", "The gap of these bands, 0.67 eV, is well under HSE06's, 2.70, so their edges may be other states than the real ones, or have other shapes.", "The magnetic cell is twice as large as the crystal's primitive cell. That folds the bands, so the next band can be the same one, brought from another wavevector.", "The remaining notes are on the crystal's structure and ground state.", "The crystal's relaxation began in space group R-3m with 18 atoms in the primitive cell, and didn't keep that symmetry.", "Against the structure on which the magnetic orders were first compared, the lowest one's relaxation shifts atoms by up to 0.34 Å.", "The ground state's band edges weren't searched for again with spin–orbit coupling, so its gap with that may be too wide."], "on_the_method": {"known_error": "We have no test on magnets or on bands as narrow as its electrons' and holes', whose masses depend strongly on the functional, and whose real carriers often hop as small polarons."}}, "run_times": {"this_property": ["r²SCAN single point with band energies, 8 runs (36 atoms, 75 k-points, spin-polarised): from 97 s (bands at 1 k-point) to 16 min (bands at 207 k-points) on 16 vCPUs, summing to 39 min.", "BoltzTraP2, band interpolation and Boltzmann transport (36 atoms, 24 bands, 261 irreducible k-points): 5 s on 4 vCPUs (Intel Xeon).", "Together these used 10 vCPU-hours."]}}